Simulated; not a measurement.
{"material": "amorphous Ta₂Zr₂O₉ on InAlAs₂", "family": "amorphous insulators on silicon, germanium and other cubic channels", "design": {"channel": "InAlAs2", "host": "Ta", "guest": "Zr", "share": 0.5, "nitrogen": 0}, "what": "one periodic stack of amorphous Ta₂Zr₂O₉ and InAlAs₂(001), with two interfaces", "formula": "Al24In24Ta20Zr20As40O102", "method": "A stack is periodic, with two abrupt interfaces on InAlAs₂(001), and has no native oxide, interlayer, hydrogen or fixed charge. Both of the channel's faces end in Al and In. The insulator has just enough extra anions to take the electrons of the faces' cut bonds. The channel is an unstrained, ordered cell of eight atoms, and not a random alloy. The insulator was melted and quenched between the faces by the learned potential PET-MAD, with every mass set to 25 u, under restraints that keep the channel whole, its back bonds free of anions, the anions apart and the film unpolarised. Then r²SCAN relaxed it for up to about eight steps at one k-point, with the channel's inner planes held, and lined up the two sides by the potentials at their atoms. The insulator's edges are medians over 6 cells of the glass alone, which PET-MAD quenched and r²SCAN relaxed. They are from PBE0 with 1/ε∞ of exact exchange, in one snapshot of PET-MAD's zero-point and 300 K vibrations. The channel's edges are HSE06's at r²SCAN's lattice, with the valence edge raised as spin–orbit coupling raises r²SCAN's. The code is our DFT code, but for the channel's lattice and spin–orbit shift and the glass's ε∞, which are VASP's.", "check_against_measurements": {"summary": "This method failed its check, against internal photoemission from one group on 12 channels and photoemission from seven groups on silicon. Between channels, a change in the insulator's conduction edge over the channel's valence edge was 0.68 eV off (root mean square), where 0.5 was allowed and predicting no change gives 0.70. A change of insulator was 0.69 eV off for electrons, against 0.64, and 0.87 for holes, against 0.92. Without silica, both were about twice as far off as predicting no change. Against internal photoemission, the conduction edges of insulators other than silica lay 0.5 eV too low on silicon, on average, and 0.5 eV too high on germanium. Barriers for holes were 0.7 eV too high on average, and Al₂O₃'s and HfO₂'s on silicon 0.9 to 2.3 eV too high. Nine of the alloy channels weren't compared, SiGe among them. The channel's gap, which the barrier for electrons subtracts, is unchecked, as are the density, the permittivity and the bonds.", "properties": {}}, "caveats": ["The potential feels no long-range field, and it sets where the ions near the interface end up, and so the interface's dipole. Melting eight pairs again in r²SCAN moved their mean barriers by up to 0.7 eV, and the standard errors leave that out.", "A stack has a gap if r²SCAN gives it over 0.3 eV at its one k-point. The others are averaged in, and the mean is unsound if they are the majority.", "By our own rule, a cell is partly crystallised if its cations' strongest Bragg peak is over half a perfect crystal's. Glassy ones have 0.15 to 0.4 of it, and some lie between.", "The hybrid's gaps of these glasses can miss those of real films by about 2 eV either way. Silica's is 9.9 eV against a measured 8.9 (Afanas'ev and Stesmans, 2000)."], "this_stack": {"electron_barrier_ev": 1.144, "hole_barrier_ev": 3.047, "r2scan_gap_at_one_k_point_ev": 1.824}, "mean_of_all_stacks": {"electron_barrier_ev": 1.15, "hole_barrier_ev": 3.04, "percent_with_a_gap": 100.0}, "partly_crystallised": false, "strongest_bragg_peak_of_the_cations": 0.235, "mean_atom_of_the_channel_faces": {"bonds_to_insulator_anions": 2.438, "bonds_to_insulator_cations": 0.188, "bonds_along_the_face": 0.0, "share_with_under_four_bonds": 0.0}, "largest_force_left_ev_angstrom": 0.132, "quench_ps": 13.8, "structure_from_learned_potential": {"lattice_angstrom": [[11.771, 0.0, 0.0], [0.0, 11.771, 0.0], [0.0, 0.0, 30.441]], "sites_fractional": [["Al", 0.019, 0.0262, 0.4909], ["In", 0.2403, 0.24, 0.4807], ["Al", 0.969, 0.5029, 0.5053], ["In", 0.2243, 0.7195, 0.4711], ["Al", 0.4734, 0.0022, 0.5044], ["In", 0.7751, 0.2505, 0.4767], ["Al", 0.4724, 0.4966, 0.4794], ["In", 0.7454, 0.7645, 0.4876], ["As", 0.1004, 0.3776, 0.4399], ["As", 0.3925, 0.1209, 0.4385], ["As", 0.0997, 0.8776, 0.4385], ["As", 0.3794, 0.6187, 0.4252], ["As", 0.6126, 0.3717, 0.4382], ["As", 0.8967, 0.1133, 0.4328], ["As", 0.6064, 0.887, 0.4392], ["As", 0.8785, 0.6229, 0.4421], ["Al", 0.0046, 0.2525, 0.3872], ["In", 0.2501, 0.9998, 0.3897], ["Al", 0.9902, 0.745, 0.3893], ["In", 0.2349, 0.4829, 0.3855], ["Al", 0.4984, 0.2465, 0.3883], ["In", 0.7456, 0.9923, 0.3873], ["Al", 0.5059, 0.7564, 0.3871], ["In", 0.7485, 0.5011, 0.3893], ["As", 0.1142, 0.125, 0.3383], ["As", 0.3858, 0.375, 0.3383], ["As", 0.1142, 0.625, 0.3383], ["As", 0.3858, 0.875, 0.3383], ["As", 0.6142, 0.125, 0.3383], ["As", 0.8858, 0.375, 0.3383], ["As", 0.6142, 0.625, 0.3383], ["As", 0.8858, 0.875, 0.3383], ["Al", 0.0, 0.0, 0.29], ["In", 0.25, 0.25, 0.29], ["Al", 0.0, 0.5, 0.29], ["In", 0.25, 0.75, 0.29], ["Al", 0.5, 0.0, 0.29], ["In", 0.75, 0.25, 0.29], ["Al", 0.5, 0.5, 0.29], ["In", 0.75, 0.75, 0.29], ["As", 0.1142, 0.375, 0.2417], ["As", 0.3858, 0.125, 0.2417], ["As", 0.1142, 0.875, 0.2417], ["As", 0.3858, 0.625, 0.2417], ["As", 0.6142, 0.375, 0.2417], ["As", 0.8858, 0.125, 0.2417], ["As", 0.6142, 0.875, 0.2417], ["As", 0.8858, 0.625, 0.2417], ["Al", 0.0, 0.25, 0.1933], ["In", 0.25, 0.0, 0.1933], ["Al", 0.0, 0.75, 0.1933], ["In", 0.25, 0.5, 0.1933], ["Al", 0.5, 0.25, 0.1933], ["In", 0.75, 0.0, 0.1933], ["Al", 0.5, 0.75, 0.1933], ["In", 0.75, 0.5, 0.1933], ["As", 0.1142, 0.125, 0.145], ["As", 0.3858, 0.375, 0.145], ["As", 0.1142, 0.625, 0.145], ["As", 0.3858, 0.875, 0.145], ["As", 0.6142, 0.125, 0.145], ["As", 0.8858, 0.375, 0.145], ["As", 0.6142, 0.625, 0.145], ["As", 0.8858, 0.875, 0.145], ["Al", 0.001, 0.9927, 0.0964], ["In", 0.2539, 0.2455, 0.0965], ["Al", 0.0027, 0.4978, 0.096], ["In", 0.2591, 0.7407, 0.0937], ["Al", 0.5027, 0.9951, 0.0973], ["In", 0.7556, 0.2454, 0.0973], ["Al", 0.5085, 0.4963, 0.0958], ["In", 0.7559, 0.7417, 0.092], ["As", 0.1117, 0.3629, 0.0498], ["As", 0.3976, 0.1233, 0.0488], ["As", 0.1125, 0.8649, 0.0486], ["As", 0.4093, 0.6226, 0.0439], ["As", 0.6228, 0.3693, 0.048], ["As", 0.8836, 0.114, 0.0485], ["As", 0.6041, 0.87, 0.0449], ["As", 0.902, 0.6208, 0.0442], ["Al", 0.9985, 0.2328, 0.998], ["In", 0.247, 0.0018, 0.0092], ["Al", 0.0503, 0.7317, 0.9882], ["In", 0.2665, 0.4798, 0.0108], ["Al", 0.5194, 0.2394, 0.9983], ["In", 0.7147, 0.0273, 0.0041], ["Al", 0.4743, 0.7805, 0.9882], ["In", 0.7824, 0.4703, 0.0021], ["Zr", 0.6983, 0.1728, 0.6857], ["O", 0.3165, 0.5405, 0.8015], ["O", 0.2739, 0.4694, 0.9383], ["O", 0.244, 0.2609, 0.5529], ["O", 0.4387, 0.1726, 0.7158], ["Zr", 0.9161, 0.1148, 0.5911], ["O", 0.1345, 0.7687, 0.9362], ["O", 0.9299, 0.3722, 0.8743], ["Ta", 0.6416, 0.6714, 0.7325], ["O", 0.2274, 0.0038, 0.9384], ["Ta", 0.4367, 0.8358, 0.754], ["O", 0.6421, 0.5296, 0.6987], ["Zr", 0.7025, 0.936, 0.7457], ["O", 0.0829, 0.9312, 0.7841], ["O", 0.0881, 0.1503, 0.602], ["O", 0.1354, 0.3691, 0.8208], ["O", 0.6645, 0.3186, 0.7447], ["O", 0.0075, 0.9846, 0.9365], ["O", 0.9421, 0.0009, 0.5402], ["O", 0.5302, 0.9372, 0.7163], ["Ta", 0.4538, 0.7365, 0.5456], ["O", 0.0864, 0.4138, 0.6531], ["Ta", 0.7027, 0.5625, 0.8294], ["Zr", 0.6083, 0.0992, 0.897], ["O", 0.664, 0.6232, 0.6147], ["O", 0.2881, 0.6775, 0.5402], ["O", 0.1213, 0.143, 0.9897], ["O", 0.3592, 0.0468, 0.5363], ["O", 0.0655, 0.4471, 0.5513], ["O", 0.8921, 0.3351, 0.9824], ["O", 0.4263, 0.3308, 0.971], ["O", 0.6684, 0.1073, 0.7491], ["O", 0.7331, 0.7798, 0.704], ["O", 0.4577, 0.1856, 0.9029], ["O", 0.9578, 0.469, 0.7895], ["Zr", 0.987, 0.8458, 0.5806], ["O", 0.8317, 0.5819, 0.8619], ["O", 0.7697, 0.6266, 0.7756], ["Zr", 0.9952, 0.5295, 0.8545], ["O", 0.5029, 0.597, 0.5194], ["O", 0.8612, 0.5372, 0.5503], ["O", 0.2603, 0.614, 0.6702], ["O", 0.6036, 0.8042, 0.7741], ["O", 0.3061, 0.1905, 0.8067], ["O", 0.4719, 0.4808, 0.6053], ["O", 0.0353, 0.541, 0.92], ["Ta", 0.888, 0.8931, 0.926], ["O", 0.5486, 0.764, 0.9385], ["O", 0.7649, 0.1221, 0.6237], ["O", 0.0671, 0.8319, 0.6776], ["O", 0.5993, 0.2929, 0.6585], ["Zr", 0.4486, 0.1419, 0.779], ["O", 0.0906, 0.6131, 0.5042], ["O", 0.4741, 0.2379, 0.5867], ["O", 0.1359, 0.1023, 0.5083], ["O", 0.7414, 0.2059, 0.8864], ["O", 0.5801, 0.1463, 0.8284], ["Zr", 0.1972, 0.0365, 0.8091], ["O", 0.0103, 0.3296, 0.7246], ["O", 0.8863, 0.3696, 0.5059], ["O", 0.0995, 0.1587, 0.7781], ["O", 0.8364, 0.7954, 0.5496], ["Ta", 0.1826, 0.599, 0.9243], ["O", 0.877, 0.2317, 0.7994], ["O", 0.1414, 0.9078, 0.5678], ["O", 0.3446, 0.8567, 0.6943], ["O", 0.909, 0.8466, 0.8692], ["O", 0.4305, 0.8517, 0.5063], ["Zr", 0.3815, 0.3746, 0.5688], ["Ta", 0.9572, 0.6062, 0.7536], ["Ta", 0.1583, 0.5919, 0.5615], ["O", 0.5912, 0.06, 0.5339], ["O", 0.2882, 0.3043, 0.6382], ["Ta", 0.5439, 0.4237, 0.7402], ["O", 0.7448, 0.4267, 0.9351], ["O", 0.8399, 0.2594, 0.6862], ["O", 0.8082, 0.9337, 0.7946], ["Ta", 0.9283, 0.3881, 0.6717], ["O", 0.6662, 0.3675, 0.573], ["O", 0.9884, 0.6781, 0.8115], ["Zr", 0.2639, 0.4471, 0.6795], ["O", 0.6072, 0.1441, 0.9678], ["O", 0.22, 0.8648, 0.8532], ["O", 0.5611, 0.0794, 0.6423], ["O", 0.9254, 0.7737, 0.7388], ["O", 0.3652, 0.3831, 0.8609], ["O", 0.0719, 0.689, 0.5937], ["O", 0.4327, 0.7987, 0.6021], ["O", 0.3448, 0.8435, 0.9759], ["O", 0.8249, 0.9828, 0.7002], ["Zr", 0.9495, 0.8493, 0.8038], ["Ta", 0.3576, 0.3081, 0.9142], ["O", 0.6104, 0.6638, 0.8597], ["O", 0.8977, 0.5219, 0.7038], ["Zr", 0.421, 0.1905, 0.6514], ["Ta", 0.2695, 0.8573, 0.9142], ["Zr", 0.7115, 0.2455, 0.8048], ["O", 0.3435, 0.0441, 0.6308], ["O", 0.636, 0.8665, 0.6287], ["Ta", 0.8257, 0.3895, 0.5676], ["O", 0.8653, 0.7617, 0.6319], ["O", 0.9408, 0.9621, 0.6264], ["Ta", 0.7161, 0.7614, 0.5973], ["Ta", 0.9061, 0.8525, 0.681], ["O", 0.2806, 0.7635, 0.7637], ["O", 0.9415, 0.3012, 0.6029], ["O", 0.1027, 0.6241, 0.734], ["Zr", 0.2808, 0.6988, 0.8271], ["O", 0.9161, 0.7768, 0.9654], ["O", 0.4876, 0.7018, 0.7191], ["O", 0.4358, 0.7774, 0.8228], ["O", 0.688, 0.4017, 0.8303], ["Zr", 0.2221, 0.0556, 0.5685], ["O", 0.321, 0.6965, 0.8985], ["O", 0.2446, 0.3866, 0.74], ["O", 0.6245, 0.9327, 0.8711], ["O", 0.7934, 0.2055, 0.5477], ["O", 0.1511, 0.6162, 0.9887], ["O", 0.4532, 0.3365, 0.7801], ["Zr", 0.1241, 0.3235, 0.5952], ["Ta", 0.2918, 0.3848, 0.8011], ["O", 0.7568, 0.9823, 0.9381], ["Zr", 0.4674, 0.9216, 0.6491], ["O", 0.4369, 0.4318, 0.6947], ["Ta", 0.8425, 0.3125, 0.9179], ["Zr", 0.6181, 0.4612, 0.6331], ["O", 0.2447, 0.4778, 0.5928], ["Ta", 0.533, 0.8073, 0.8785], ["O", 0.5707, 0.5494, 0.7781], ["O", 0.6213, 0.7691, 0.5451], ["Zr", 0.633, 0.1661, 0.5799], ["O", 0.4155, 0.9124, 0.895], ["Ta", 0.0198, 0.2924, 0.7827], ["O", 0.3839, 0.3975, 0.5045], ["O", 0.9689, 0.1998, 0.9347], ["O", 0.1578, 0.6022, 0.8592], ["O", 0.1199, 0.0818, 0.8641], ["O", 0.3704, 0.9833, 0.7816], ["O", 0.806, 0.442, 0.6315], ["Ta", 0.1083, 0.1181, 0.9243], ["O", 0.2161, 0.2425, 0.9169], ["Zr", 0.2062, 0.7465, 0.7011]]}, "structure_after_r2scan": {"lattice_angstrom": [[11.771, 0.0, 0.0], [0.0, 11.771, 0.0], [0.0, 0.0, 30.441]], "sites_fractional": [["Al", 0.0201, 0.0387, 0.4901], ["In", 0.2478, 0.252, 0.4804], ["Al", 0.9682, 0.5078, 0.502], ["In", 0.2259, 0.7307, 0.4705], ["Al", 0.4716, 0.0034, 0.5031], ["In", 0.7749, 0.2552, 0.4756], ["Al", 0.4686, 0.4991, 0.4794], ["In", 0.7477, 0.7692, 0.485], ["As", 0.1024, 0.382, 0.4397], ["As", 0.3933, 0.1248, 0.4386], ["As", 0.0989, 0.8843, 0.4384], ["As", 0.3809, 0.626, 0.4263], ["As", 0.6129, 0.3764, 0.4388], ["As", 0.8974, 0.12, 0.4317], ["As", 0.6069, 0.8904, 0.4389], ["As", 0.8782, 0.6281, 0.4402], ["Al", 0.0075, 0.2562, 0.3868], ["In", 0.2527, 0.0035, 0.3896], ["Al", 0.9926, 0.7481, 0.3885], ["In", 0.2388, 0.4877, 0.386], ["Al", 0.4997, 0.2486, 0.3881], ["In", 0.7477, 0.9954, 0.3871], ["Al", 0.5082, 0.7586, 0.3867], ["In", 0.7498, 0.5025, 0.3886], ["As", 0.1142, 0.125, 0.3383], ["As", 0.3858, 0.375, 0.3383], ["As", 0.1142, 0.625, 0.3383], ["As", 0.3858, 0.875, 0.3383], ["As", 0.6142, 0.125, 0.3383], ["As", 0.8858, 0.375, 0.3383], ["As", 0.6142, 0.625, 0.3383], ["As", 0.8858, 0.875, 0.3383], ["Al", 0.0, 0.0, 0.29], ["In", 0.25, 0.25, 0.29], ["Al", 0.0, 0.5, 0.29], ["In", 0.25, 0.75, 0.29], ["Al", 0.5, 0.0, 0.29], ["In", 0.75, 0.25, 0.29], ["Al", 0.5, 0.5, 0.29], ["In", 0.75, 0.75, 0.29], ["As", 0.1142, 0.375, 0.2417], ["As", 0.3858, 0.125, 0.2417], ["As", 0.1142, 0.875, 0.2417], ["As", 0.3858, 0.625, 0.2417], ["As", 0.6142, 0.375, 0.2417], ["As", 0.8858, 0.125, 0.2417], ["As", 0.6142, 0.875, 0.2417], ["As", 0.8858, 0.625, 0.2417], ["Al", 0.0, 0.25, 0.1933], ["In", 0.25, 0.0, 0.1933], ["Al", 0.0, 0.75, 0.1933], ["In", 0.25, 0.5, 0.1933], ["Al", 0.5, 0.25, 0.1933], ["In", 0.75, 0.0, 0.1933], ["Al", 0.5, 0.75, 0.1933], ["In", 0.75, 0.5, 0.1933], ["As", 0.1142, 0.125, 0.145], ["As", 0.3858, 0.375, 0.145], ["As", 0.1142, 0.625, 0.145], ["As", 0.3858, 0.875, 0.145], ["As", 0.6142, 0.125, 0.145], ["As", 0.8858, 0.375, 0.145], ["As", 0.6142, 0.625, 0.145], ["As", 0.8858, 0.875, 0.145], ["Al", 0.997, 0.9968, 0.0962], ["In", 0.2505, 0.2498, 0.0966], ["Al", 0.9989, 0.502, 0.096], ["In", 0.255, 0.746, 0.0941], ["Al", 0.4994, 0.9983, 0.0966], ["In", 0.7526, 0.2484, 0.0974], ["Al", 0.5037, 0.5006, 0.0958], ["In", 0.7525, 0.7465, 0.0926], ["As", 0.1077, 0.3679, 0.0493], ["As", 0.3944, 0.1297, 0.048], ["As", 0.1092, 0.8702, 0.0481], ["As", 0.4043, 0.6301, 0.0433], ["As", 0.6189, 0.3742, 0.0487], ["As", 0.8809, 0.1192, 0.0472], ["As", 0.6002, 0.8724, 0.0436], ["As", 0.9003, 0.6306, 0.0442], ["Al", 0.9935, 0.243, 0.9972], ["In", 0.2381, 0.0139, 0.0092], ["Al", 0.0442, 0.743, 0.9872], ["In", 0.2572, 0.4913, 0.0107], ["Al", 0.516, 0.2473, 0.9983], ["In", 0.7097, 0.0337, 0.0039], ["Al", 0.4667, 0.7865, 0.9868], ["In", 0.7763, 0.4806, 0.0045], ["Zr", 0.6859, 0.189, 0.6865], ["O", 0.3083, 0.5522, 0.8015], ["O", 0.269, 0.4808, 0.9377], ["O", 0.2485, 0.272, 0.5546], ["O", 0.4272, 0.1852, 0.7148], ["Zr", 0.9107, 0.1281, 0.5907], ["O", 0.1263, 0.7794, 0.9348], ["O", 0.9156, 0.3919, 0.8738], ["Ta", 0.6332, 0.6792, 0.7319], ["O", 0.2194, 0.0138, 0.9375], ["Ta", 0.4279, 0.8463, 0.7515], ["O", 0.6357, 0.5392, 0.6968], ["Zr", 0.6951, 0.9433, 0.743], ["O", 0.0789, 0.9451, 0.7827], ["O", 0.0836, 0.1634, 0.5999], ["O", 0.136, 0.372, 0.8226], ["O", 0.6617, 0.3172, 0.7516], ["O", 0.9955, 0.0041, 0.9324], ["O", 0.9407, 0.0161, 0.5391], ["O", 0.5247, 0.9365, 0.7099], ["Ta", 0.4467, 0.7375, 0.5463], ["O", 0.0786, 0.4306, 0.6511], ["Ta", 0.6919, 0.5784, 0.8283], ["Zr", 0.606, 0.109, 0.8973], ["O", 0.6554, 0.6437, 0.617], ["O", 0.2775, 0.6926, 0.5395], ["O", 0.114, 0.1504, 0.9884], ["O", 0.3581, 0.0456, 0.5361], ["O", 0.0579, 0.457, 0.551], ["O", 0.8818, 0.3423, 0.9841], ["O", 0.426, 0.3416, 0.9708], ["O", 0.6447, 0.105, 0.743], ["O", 0.7245, 0.7862, 0.7013], ["O", 0.4569, 0.1969, 0.9019], ["O", 0.9616, 0.4841, 0.7896], ["Zr", 0.9821, 0.8607, 0.5793], ["O", 0.8205, 0.6043, 0.861], ["O", 0.763, 0.6419, 0.7749], ["Zr", 0.9821, 0.5484, 0.855], ["O", 0.4772, 0.5802, 0.5278], ["O", 0.8545, 0.5463, 0.545], ["O", 0.2489, 0.6255, 0.6681], ["O", 0.5953, 0.8158, 0.7723], ["O", 0.3086, 0.1986, 0.8074], ["O", 0.4689, 0.4899, 0.6106], ["O", 0.0289, 0.5503, 0.9195], ["Ta", 0.8799, 0.9058, 0.9245], ["O", 0.539, 0.7756, 0.9363], ["O", 0.7572, 0.1441, 0.6236], ["O", 0.0581, 0.8426, 0.6745], ["O", 0.5845, 0.3271, 0.6712], ["Zr", 0.453, 0.1578, 0.7781], ["O", 0.0884, 0.6186, 0.5014], ["O", 0.4731, 0.2591, 0.5885], ["O", 0.1384, 0.1137, 0.5072], ["O", 0.7393, 0.2203, 0.8877], ["O", 0.5861, 0.1607, 0.8282], ["Zr", 0.1961, 0.0497, 0.8075], ["O", 0.0037, 0.3431, 0.7225], ["O", 0.8877, 0.3734, 0.5045], ["O", 0.1025, 0.1705, 0.7744], ["O", 0.829, 0.8116, 0.5472], ["Ta", 0.1772, 0.6092, 0.9232], ["O", 0.883, 0.2492, 0.7994], ["O", 0.1369, 0.9219, 0.5678], ["O", 0.3366, 0.8666, 0.691], ["O", 0.9003, 0.8608, 0.8676], ["O", 0.4299, 0.8509, 0.5057], ["Zr", 0.3827, 0.398, 0.567], ["Ta", 0.9518, 0.6198, 0.7531], ["Ta", 0.1481, 0.6031, 0.5596], ["O", 0.5863, 0.0668, 0.5335], ["O", 0.2755, 0.3215, 0.6403], ["Ta", 0.5429, 0.4233, 0.7342], ["O", 0.7405, 0.4441, 0.9368], ["O", 0.8259, 0.2816, 0.6851], ["O", 0.8022, 0.9496, 0.7917], ["Ta", 0.9213, 0.4042, 0.6707], ["O", 0.6653, 0.3777, 0.5738], ["O", 0.9799, 0.6948, 0.8102], ["Zr", 0.2476, 0.4602, 0.6833], ["O", 0.6033, 0.1528, 0.9672], ["O", 0.2123, 0.8756, 0.8522], ["O", 0.5556, 0.1047, 0.6425], ["O", 0.9189, 0.7866, 0.7372], ["O", 0.3657, 0.3963, 0.8612], ["O", 0.0604, 0.702, 0.5908], ["O", 0.429, 0.8077, 0.6008], ["O", 0.338, 0.8506, 0.9734], ["O", 0.8187, 0.9925, 0.6985], ["Zr", 0.9432, 0.8661, 0.8025], ["Ta", 0.3579, 0.3198, 0.9144], ["O", 0.5948, 0.6748, 0.8574], ["O", 0.8884, 0.5359, 0.704], ["Zr", 0.4086, 0.2092, 0.6513], ["Ta", 0.2608, 0.8681, 0.9137], ["Zr", 0.7178, 0.2674, 0.8124], ["O", 0.3383, 0.0614, 0.6298], ["O", 0.6304, 0.8909, 0.6209], ["Ta", 0.8253, 0.3998, 0.5653], ["O", 0.8568, 0.7754, 0.6291], ["O", 0.932, 0.9765, 0.6248], ["Ta", 0.7092, 0.7769, 0.5942], ["Ta", 0.8973, 0.8626, 0.6792], ["O", 0.2718, 0.7764, 0.7614], ["O", 0.937, 0.3125, 0.6021], ["O", 0.0961, 0.635, 0.7321], ["Zr", 0.2704, 0.7115, 0.8253], ["O", 0.9118, 0.7923, 0.9647], ["O", 0.4781, 0.707, 0.7199], ["O", 0.4257, 0.7903, 0.8202], ["O", 0.6836, 0.4192, 0.8361], ["Zr", 0.2201, 0.0685, 0.5669], ["O", 0.3131, 0.7072, 0.8964], ["O", 0.2261, 0.3934, 0.7431], ["O", 0.6162, 0.944, 0.8696], ["O", 0.7877, 0.2152, 0.5463], ["O", 0.1453, 0.6274, 0.9871], ["O", 0.447, 0.3484, 0.7782], ["Zr", 0.123, 0.335, 0.5948], ["Ta", 0.2911, 0.3954, 0.8022], ["O", 0.7474, 0.9935, 0.9364], ["Zr", 0.4607, 0.937, 0.6466], ["O", 0.414, 0.4498, 0.6999], ["Ta", 0.8367, 0.3297, 0.9194], ["Zr", 0.6222, 0.4792, 0.6312], ["O", 0.2425, 0.4904, 0.588], ["Ta", 0.5219, 0.8209, 0.8769], ["O", 0.5722, 0.5482, 0.7747], ["O", 0.6152, 0.7585, 0.5417], ["Zr", 0.6261, 0.1759, 0.5782], ["O", 0.4055, 0.925, 0.8927], ["Ta", 0.0256, 0.3053, 0.7806], ["O", 0.3831, 0.3911, 0.5009], ["O", 0.9725, 0.2248, 0.9329], ["O", 0.147, 0.6168, 0.8582], ["O", 0.1186, 0.0966, 0.8622], ["O", 0.3744, 0.996, 0.7781], ["O", 0.8088, 0.4646, 0.6279], ["Ta", 0.1041, 0.1319, 0.9226], ["O", 0.2184, 0.251, 0.9175], ["Zr", 0.1977, 0.7592, 0.6986]]}, "definitions": "The barrier for holes is the channel's valence edge less the insulator's, and that for electrons is the insulator's conduction edge less the channel's. By our own rule, the glass's valence edge passes over one filled level for every 20 anions, which in oxides usually puts it 0.2 to 0.7 eV under the highest, and with nitrogen can put it further. Its conduction edge passes over up to as many empty levels that are spread over fewer than ten atoms.", "run_times": ["r²SCAN and HSE06 on the channel's crystal in our DFT code (8 atoms): 322 s on 16 vCPUs (Intel Xeon).", "melt, quench and vibrations of the glass with PET-MAD, 6 runs (104 atoms): 978 to 2,252 s each on 4 vCPUs (AMD EPYC, Intel Xeon).", "r²SCAN relaxation of the glass in our DFT code, 6 runs (104 atoms): 138 to 628 s each on 16 vCPUs (AMD EPYC, Intel Xeon).", "levels of the glass in our DFT code, once with HSE06 and twice with dielectric-dependent PBE0, 6 runs (104 atoms): 210 to 450 s each on 16 vCPUs (AMD EPYC).", "melt and quench of the insulator on the channel with PET-MAD, 10 runs (230 atoms): 638 to 1,238 s each on 16 vCPUs (AMD EPYC, Intel Xeon).", "r²SCAN relaxation of the stack in our DFT code, 10 runs (230 atoms): 170 to 600 s each on 16 vCPUs (AMD EPYC, Intel Xeon)."]}